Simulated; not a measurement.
{"formula": "Ta5Pd2", "space_group": "I4/mmm", "property": "orbital make-up of the electronic states", "method": {"name": "r²SCAN, with Löwdin's projections of the states", "program": "our DFT code", "known_error": "In our tests on 61 crystals, our DFT code and VASP agreed within 0.05 eV on a centre and 1 point on a share nine times in ten, but another choice of orbitals often changes a share by 10 to 60% of itself, and typically moves a centre by 0.1 eV, or by 0.3 for an early metal's d and 0.7 for a metal's p."}, "notes": ["Our DFT code projects the states on free atoms' orbitals, made orthogonal by Löwdin's method, and our own script averages over energy, so counts and shares are approximate.", "A shell's centre is the mean energy of the middle 80% of its filled states, over all its element's atoms, and its marks are the means around their 10% and 90% points. Its count includes its share of the bonds, so a formally empty shell has one too.", "Energies are from the Fermi level, and states are counted down to −12 eV, or −17 for Ta 5d. A shell may have gaps between its marks, so its centre is a mean and needn't be a level. Weight in a distant band can pull a mark far out, and the centre too.", "Densities of states are of both spins, and are converged to about 5%, except beside narrow peaks and in dips. Those at the Fermi level are averaged over about 0.1 eV, so beside a steep edge they take in its tail.", "The rest of the states lies in shells that aren't named, such as most elements' outer s, or in no orbital, as between the atoms. Most metals' empty p shells aren't projected on, so their neighbours' counts and shares take in part of that weight.", "These states are calculated without spin–orbit coupling, which would split Ta 5d."], "structure": {"cell": {"a": 3.286, "c": 22.146}, "sites": [["Ta", "2a", 0, 0, 0], ["Ta", "4e", 0, 0, 0.1506], ["Ta", "4e", 0, 0, 0.4257], ["Pd", "4e", 0, 0, 0.2862]], "relaxed_in": "r²SCAN", "starting_structure": "a calculated one from the Alexandria database"}, "values": {"filled_shells": {"Ta 5d": {"electrons_per_atom": 4.0, "centre_eV": -2.05, "lower_mark_eV": -4.5, "upper_mark_eV": -0.4}, "Pd 4d": {"electrons_per_atom": 9.2, "centre_eV": -3.68, "lower_mark_eV": -5.2, "upper_mark_eV": -1.8}}, "states_at_the_fermi_level_per_eV_per_atom": 0.79, "mean_states_per_eV_per_atom_in_ranges_from_the_fermi_level": {"−1.5 to 0 eV": 1.05, "−0.3 to 0 eV": 0.87, "0 to 0.3 eV": 0.77, "0 to 1.5 eV": 0.57}, "shares_at_the_fermi_level_percent": {"Ta 5d": 74, "Pd 4d": 7, "the rest": 19}, "states_at_the_fermi_level_per_eV_per_atom_of_its_element": {"Ta 5d": 0.81, "Pd 4d": 0.2}}, "ground_state": {"method": "r²SCAN", "program": "our DFT code", "energy_above_hull_meV_per_atom": 2, "magnetic_order": "none"}, "notes_on_the_results": {"notes": ["Within 1.5 eV of the Fermi level the density of states, per eV and atom and averaged over about 0.1 eV, is highest (1.36) at −1.25 eV. Within 1.5 eV of the Fermi level it is lowest (0.24) at +1.20 eV."]}, "run_times": {"this_property": ["Our DFT code, r²SCAN single point with density of states (7 atoms, 11×11×11 k-mesh, 20×20×20 k-mesh for the density of states): 24 s on 16 vCPUs (AMD EPYC)."]}}